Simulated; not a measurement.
{"formula": "Ti2InC", "space_group": "P6_3/mmc", "property": "vacancy", "of": {"defect": "In vacancy", "charge": 0}, "method": {"name": "r²SCAN supercell, relaxed in a fixed cell", "program": "dft", "known_error": "In 25 pure metals the vacancy's energy was 0.3 eV from the measured one on average and up to 1.1 eV off; no alloy or metallic compound was checked, and of magnetic compounds only two oxides, whose O vacancies were 0.3 and 0.9 eV too high."}, "notes": ["It is in a supercell of 72 atoms that repeats every 9.4 Å.", "In the compound the chemical potential of In is at most its element's, and wherever it is lower, the vacancy costs less by as much."], "structure": {"cell": {"a": 3.132, "c": 14.138}, "sites": [["Ti", "4f", "1/3", "2/3", 0.5785], ["In", "2c", "1/3", "2/3", 0.25], ["C", "2a", 0, 0, 0]], "relaxed_in": "r²SCAN", "starting_structure": "a calculated one from the Materials Project"}, "values": {"formation_energy_with_its_atom_put_in_its_element_eV": 2.43, "the_same_with_no_atom_moved_eV": 2.6, "element_as": "tetragonal In (space group I4/mmm)", "change_of_net_moment_muB": 0.0}, "ground_state": {"method": "r²SCAN", "program": "dft", "energy_above_hull_meV_per_atom": 0, "magnetic_order": "none"}, "notes_on_the_results": {"notes": ["Relaxing moves the nearest atoms: 6 Ti by 0.03 Å outwards; 6 In by 0.07 Å inwards.", "A learned potential (PET-OMat) gave DFT its first guess, and found no other low minimum by pushing the atoms around this vacancy."]}, "run_times": {"this_property": ["The learned potential PET-OMat, relaxations of a supercell with a vacancy (71 atoms, 1 defect position): 50 s on 16 vCPUs (AMD EPYC).", "r²SCAN relaxation in a fixed cell, 2 runs (18 k-points): 32 s (71 atoms, 4 steps) and 50 s (72 atoms, 5 steps) on 16 vCPUs (AMD EPYC).", "r²SCAN single point, 4 runs (71 atoms): from 14 s (18 k-points) to 66 s (144 k-points) on 16 vCPUs (AMD EPYC), summing to 3.3 min.", "r²SCAN single point, 2 runs (8 atoms): 6 s (162 k-points) and 13 s (1,296 k-points) on 4 vCPUs (AMD EPYC).", "Together these used 89 vCPU-minutes.", "Its runs, timed or not, include those on the perfect crystal, but not any shared ones behind its element's energy."]}}